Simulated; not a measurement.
{"formula": "GaSbO4", "space_group": "P2_1/c", "property": "relaxed structure and formation energy", "method": {"name": "r²SCAN", "program": "dft", "known_error": "On oxides and halides in our tests, it missed measured formation enthalpies by 0.07 eV per atom and volumes by 1% on average. Its competing phases and elements may have used any of our builds. Put on one zero, their energies agreed within 0.13 meV per atom in nine of ten, but about one magnetic run in fifty ended in another state."}, "notes": ["A learned potential took the relaxation's first steps, and DFT finished it. No distortion of lower symmetry was looked for, except any that an order of spins or orbitals brings, so the crystal may be unstable against one.", "The values with spin–orbit coupling rest on a further run, with no atom moved. All the others leave it out.", "The hull is built from a list of measured and predicted phases of these elements, in the same method. Most of those were relaxed by a learned potential and then loosely by DFT, which in a few left the potential's cell as it was.", "A label such as O1 counts that element's sites, in the structure's order.", "The formation energy is relative to α-Ga, rhombohedral Sb and O₂ molecules.", "The gap in r²SCAN is typically 20 to 30% too narrow, by our tests."], "structure": {"cell": {"a": 5.514, "b": 4.626, "c": 5.552, "beta": 113.59}, "sites": [["Ga", "2a", 0, 0, 0], ["Sb", "2d", 0.5, 0, 0.5], ["O", "4e", 0.1561, 0.193, 0.3457], ["O", "4e", 0.3465, 0.6982, 0.6528]], "relaxed_in": "r²SCAN", "before_relaxation": {"source": "a calculated one from the Alexandria database", "space_group": "P2_1/c", "cell": {"a": 5.602, "b": 4.697, "c": 5.63, "beta": 113.8}, "sites": [["Ga", "2a", 0, 0, 0], ["Sb", "2d", 0.5, 0, 0.5], ["O", "4e", 0.1562, 0.1914, 0.3439], ["O", "4e", 0.346, 0.698, 0.6525]]}}, "values": {"formation_energy_eV_per_atom": -1.795, "energy_above_hull_meV_per_atom": 0, "cohesive_energy_eV_per_atom": 4.59, "band_gap_eV": 1.98, "gap_is_direct": true, "least_direct_gap_eV": 1.98, "density_g_per_cm3": 6.54, "volume_Å3_per_atom": 10.82, "magnetic_order": "none", "formation_energy_with_spin_orbit_eV_per_atom": -1.788, "band_gap_with_spin_orbit_eV": 1.98, "least_direct_gap_with_spin_orbit_eV": 1.98, "dimensions_of_bonding": 3, "is_polar": false, "nearest_neighbours_Å": {"Sb–O": 1.96, "Ga–O": 1.97}, "neighbours": {"Ga": "6 O (2 at 1.97, 2 at 1.98 and 2 at 2.02 Å) [GaO₆ octahedron, angles 80 to 100°]", "Sb": "6 O (2 at 1.96 and 4 at 1.99 Å) [SbO₆ octahedron, angles 80 to 100°]", "O1": "1 Sb at 1.96 Å and 2 Ga at 1.97 and 2.02 Å", "O2": "1 Ga at 1.98 Å and 2 Sb at 1.99 Å"}, "shortest_distances_of_other_pairs_Å": {"Ga–Sb": 3.03, "Ga–Ga": 3.61, "Sb–Sb": 3.61}, "lowest_mixture_of_other_formulas": [{"formula": "Sb2O5", "space_group": "C2/c", "share_of_atoms": 0.583, "formation_energy_eV_per_atom": -1.415}, {"formula": "Ga2O3", "space_group": "C2/m", "share_of_atoms": 0.417, "formation_energy_eV_per_atom": -2.087, "structure_is_from": "the Materials Project"}], "energy_above_that_mixture_meV_per_atom": -100}, "measured": ["Measured on GaSbO4 (tetragonal, P42/mnm): density 6.57 g/cm³.", "Measured on GaSbO4 (tetragonal, P42/mnm): density 6.57 g/cm³ (powder, from lattice parameters, X-ray density)."], "notes_on_the_results": {"notes": ["Through its 6 O, Ga shares edges with 2 Sb, and corners with 4 Ga (Ga–O–Ga 130°) and 4 Sb. Through its 6 O, Sb shares edges with 2 Ga, and corners with 4 Ga and 4 Sb (Sb–O–Sb 130°).", "Another structure of this formula, one from OQMD in space group I4_1md, lies 3 meV per atom below the crystal, which counts as a tie, and has nearly the same volume.", "No moments survive from a start with parallel spins.", "The band gap is direct, at Γ."]}, "run_times": {"relaxation_and_ground_state": ["The learned potential PET-MAD, first guess at the structure, which DFT may not use (12 atoms): 10 s on 4 vCPUs (AMD EPYC).", "r²SCAN single point, 3 runs (12 atoms): from 7 s (60 k-points) to 14 s (288 k-points) on 4 vCPUs (AMD EPYC), summing to 32 s.", "r²SCAN relaxation (12 atoms, 64 k-points, 6 steps): 12 s on 4 vCPUs (AMD EPYC).", "r²SCAN single point with band energies (12 atoms, 64 k-points, bands at 165 k-points): 7 s on 16 vCPUs (AMD EPYC).", "r²SCAN single point with band energies (12 atoms, 64 k-points, bands at 5 k-points): 7 s on 4 vCPUs (AMD EPYC).", "r²SCAN+SOC single point with band energies (12 atoms, 60 k-points, bands at 12 k-points): 7 s on 16 vCPUs (AMD EPYC).", "Together these used 7.8 vCPU-minutes."]}}